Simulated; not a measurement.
{"formula": "ScRuSi", "space_group": "Pnma", "property": "Bader charges", "method": {"name": "r²SCAN, with Bader's analysis of the density", "program": "our DFT code", "known_error": "In our tests on over 100 crystals, our DFT code's and VASP's mean charges of an element differed by 0.01 e in the median, and by about 0.3 e at most, in perchlorates, where our DFT code's match a calculation with all the electrons."}, "notes": ["A Bader charge is not an oxidation state: in a salt it's usually smaller, and in an alloy it also counts how the atoms share the space.", "Our own script averages the atoms' charges, and gives any maximum of the density on a bond between two like atoms of a non-metal or metalloid to those atoms.", "Electrons between the atoms, as in an electride, count as an atom's unless the density has a maximum there.", "The remaining notes are on the crystal's structure and ground state.", "A real form can lie above another if it is made at high pressure or temperature. DFT can also misrank two forms, as r²SCAN puts rutile above anatase, and hcp Co above bcc."], "structure": {"cell": {"a": 6.65, "b": 4.157, "c": 6.924}, "sites": [["Sc", "4c", 0.0079, 0.25, 0.1875], ["Ru", "4c", 0.3433, 0.25, 0.9387], ["Si", "4c", 0.2036, 0.25, 0.611]], "relaxed_in": "r²SCAN", "starting_structure": "a calculated one from the Materials Project"}, "values": {"mean_charges_e": {"Sc": 1.58, "Ru": -1.42, "Si": -0.16}, "mean_basin_volumes_Å3": {"Sc": 10.7, "Ru": 21.3, "Si": 15.8}}, "ground_state": {"method": "r²SCAN", "program": "our DFT code", "energy_above_hull_meV_per_atom": 32, "magnetic_order": "none"}, "notes_on_the_results": {"notes": ["The remaining notes are on the crystal's structure and ground state.", "The crystal lies 32 meV per atom above another structure of this formula, one from the Materials Project in space group P-62m."]}, "run_times": {"this_property": ["Our DFT code, r²SCAN single point with Bader charges (12 atoms, 450 k-points): 42 s on 4 vCPUs (AMD EPYC)."]}}